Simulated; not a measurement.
{"formula": "Fe2Rh2Pt5", "space_group": "Fmmm", "property": "magnetocrystalline anisotropy and orbital moments", "method": {"name": "r²SCAN with spin–orbit coupling, in the projected form, by second variation, summed by tetrahedra", "program": "dft", "known_error": "On 20 ferromagnetic metals in our tests, given their measured structures and orders, it had the measured easy direction for 16 and the anisotropy constant within a factor of two for 10, but another order can reverse its sign. r²SCAN has no unique form for spins that can tilt. On 60 random magnets with small cells, in the DFT code but with smearing, older PAW data and coarser k-meshes, the spin–orbit part in its multicollinear form, which we trust less, differed from the projected form's by a median of 21%, and had the other sign for 6. In the projected form, second variation came within 10% of self-consistent runs for 56 of the 58 of those that had both."}, "notes": ["The anisotropy field is 2K/M, the magnetic hardness is √(K/μ₀M²), and the bound on the energy product is for a coercivity as large as that field.", "With so heavy an element, second variation can be a third off a self-consistent result.", "The anisotropy is for 0 K, and includes the dipolar energy. We haven't tested the orbital moments against measurements.", "An element's sites are numbered as they come in the structure.", "The remaining notes are on the crystal's structure and ground state.", "r²SCAN puts the magnetic metals Cr, Fe and Co too low in energy beside many of their compounds, so one that has been made can seem unstable, most of all where that element is among its competing phases.", "r²SCAN can give a metal moments that are too large, or that the real one lacks, and can choose the wrong order."], "values": {"anisotropy_constant_MJ_per_m3": 2.32, "anisotropy_energy_meV_per_magnetic_atom": 0.94, "easy_axis": "c", "hard_axis": "a", "direction_is_clear_of_the_k_point_error": true, "anisotropy_field_T": 6.7, "magnetic_hardness_parameter": 1.95, "bound_on_the_energy_product_kJ_per_m3": 152, "spin_magnetisation_T": 0.88, "orbital_moments_μB": {"spins along c": {"Fe": 0.065, "Rh": 0.034, "Pt1": 0.058, "Pt2": 0.074}, "spins along b": {"Fe": 0.071, "Rh": 0.026, "Pt1": 0.074, "Pt2": 0.069}}}, "structure": {"cell": {"a": 3.904, "b": 11.352, "c": 11.727}, "sites": [["Fe", "8i", 0, 0, 0.341], ["Rh", "8h", 0, 0.3337, 0], ["Pt", "4a", 0, 0, 0], ["Pt", "16m", 0, 0.159, 0.1687]], "relaxed_in": "r²SCAN", "starting_structure": "a calculated one from the Alexandria database"}, "ground_state": {"method": "r²SCAN", "program": "dft", "energy_above_hull_meV_per_atom": 27, "magnetic_order": "ferromagnetic"}, "notes_on_the_results": {"notes": ["Spin–orbit coupling is added to the collinear state by second variation. In r²SCAN the spin moments within atomic spheres are Fe 3.48, Rh 0.66, Pt1 0.36, Pt2 0.35 μB. The magnetic atoms are taken to be those of Fe.", "The easiest direction is c. Spins along b cost 0.94 meV per magnetic atom more, and along a, the hardest, 1.08. The barrier between the first two is K = 2.32 MJ/m³, to within about 0.22 from the k-points and how they are summed.", "In meV per magnetic atom, the energy along b less that along c is made of +0.83 from spin–orbit coupling in second variation with smearing, +0.07 from removing the smearing and +0.04 from the dipolar fields between the atoms (without a sample's shape). Half the change in each element's spin–orbit energy is Fe +0.19, Rh +0.20, Pt +0.18. That splits what two elements cause together equally between them, and would add up to the first part if second order were exact.", "Orbital moments are means over a site's atoms, projected on orthogonalised (Löwdin) atomic orbitals, in second variation, and positive where parallel to the atom's spin.", "The dipolar part is summed over the spin density of the run without spin–orbit coupling. It leaves out each atom's field on itself, taking an atom to be all the points that lie nearest to it.", "In its projected form, r²SCAN sees the spin density only along the direction that is being tested, so a tilt of the spins away from that direction has no exchange field.", "The finest k-mesh has 10,125 points. The directions' energies are summed on it by tetrahedra, which have no smearing but converge more slowly with the k-mesh. The density, the spin and orbital moments and the elements' shares have a Gaussian smearing of 0.1 eV. The PAW data and the cutoff, of 627 eV, are the defaults of the DFT code."]}, "run_times": {"this_property": ["r²SCAN single point (9 atoms, 375 k-points, spin-polarised): 34 s on 4 vCPUs (Intel Xeon).", "NumPy and SciPy, dipolar sum over the spin density: 5 s on 4 vCPUs (Intel Xeon).", "r²SCAN single point with force-theorem magnetic anisotropy, continued from the converged state, 2 runs (9 atoms, 375 k-points, spin-polarised): 6.4 min (3,000-point k-mesh for the non-self-consistent bands) and 14 min (10,125-point k-mesh for the non-self-consistent bands) on 4 vCPUs (Intel Xeon).", "Together these used 86 vCPU-minutes."]}}